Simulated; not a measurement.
{"formula": "Ba3Bi2(PO4)4", "space_group": "C2/c", "property": "orbital make-up of the electronic states", "method": {"name": "r²SCAN, with Löwdin's projections of the states", "program": "our DFT code", "known_error": "In our tests on 61 crystals, our DFT code and VASP agreed within 0.05 eV on a centre and 1 point on a share nine times in ten, but another choice of orbitals often changes a share by 10 to 60% of itself, and typically moves a centre by 0.1 eV, or by 0.3 for an early metal's d and 0.7 for a metal's p."}, "notes": ["Our DFT code projects the states on free atoms' orbitals, made orthogonal by Löwdin's method, and our own script averages over energy, so counts and shares are approximate.", "A shell's centre is the mean energy of the middle 80% of its filled states, over all its element's atoms, and its marks are the means around their 10% and 90% points. Its count includes its share of the bonds, so a formally empty shell has one too.", "What a shell has below the lowest energy that is counted, as in the 2s bands of N, O and F, is left out, so its count can be short.", "Energies are from the valence-band top, and states are counted down to −12 eV, or −17 for Ba 5p and Bi 6s. A shell may have gaps between its marks, so its centre is a mean and needn't be a level. Weight in a distant band can pull a mark far out, and the centre too.", "The shares of the highest filled and the lowest empty state are means over any states that are degenerate with them. Those within 0.3 eV can differ, since a flatter band nearby can outweigh that state.", "The rest of the states lies in shells that aren't named, such as most elements' outer s, or in no orbital, as between the atoms. Most metals' empty p shells aren't projected on, so their neighbours' counts and shares take in part of that weight.", "The empty d shell of Ba is projected on for the shares, and not for the counts.", "The d shell of Ba is wide enough to take in part of the neighbours' states, so its weight in the filled states can be too high.", "These states are calculated without spin–orbit coupling, which would split Ba 5p and Bi 6p.", "The remaining notes are on the crystal's structure and ground state.", "With spin–orbit coupling a gap in r²SCAN is usually too narrow, so it needn't be nearer the real one than the gap without."], "caution": "The crystal's structure or ground state is in some doubt; see the notes after the results.", "structure": {"cell": {"a": 20.474, "b": 8.804, "c": 8.739, "beta": 109.99}, "sites": [["Ba", "4e", 0, 0.0548, 0.25], ["Ba", "8f", 0.2166, 0.0622, 0.7744], ["Bi", "8f", 0.0812, 0.4418, 0.6843], ["P", "8f", 0.1112, 0.2127, 0.9876], ["P", "8f", 0.1447, 0.3061, 0.4508], ["O", "8f", 0.0651, 0.319, 0.4031], ["O", "8f", 0.0737, 0.0889, 0.0467], ["O", "8f", 0.0795, 0.3736, -0.0034], ["O", "8f", 0.0949, 0.1934, 0.7987], ["O", "8f", 0.1695, 0.4263, 0.3517], ["O", "8f", 0.1733, 0.358, 0.6347], ["O", "8f", 0.1708, 0.1485, 0.4386], ["O", "8f", 0.1896, 0.2079, 0.0731]], "relaxed_in": "r²SCAN", "starting_structure": "a measured one from the Crystallography Open Database"}, "values": {"filled_shells": {"Ba 5p": {"electrons_per_atom": 6.0, "centre_eV": -9.93, "lower_mark_eV": -10.2, "upper_mark_eV": -8.5}, "Bi 6s": {"electrons_per_atom": 1.8, "centre_eV": -8.24, "lower_mark_eV": -10.3, "upper_mark_eV": -1.3}, "Bi 6p": {"electrons_per_atom": 1.3, "centre_eV": -4.02, "lower_mark_eV": -6.7, "upper_mark_eV": -1.4}, "P 3p": {"electrons_per_atom": 1.0, "centre_eV": -4.68, "lower_mark_eV": -5.9, "upper_mark_eV": -2.7}, "O 2p": {"electrons_per_atom": 5.1, "centre_eV": -2.51, "lower_mark_eV": -6.0, "upper_mark_eV": -0.4}}, "shares_within_0.3_eV_of_the_valence_band_top_percent": {"O 2p": 95, "Ba 5d": 2, "Bi 6s": 1, "the rest": 2}, "shares_within_0.3_eV_of_the_conduction_band_bottom_percent": {"Bi 6p": 61, "O 2p": 17, "Bi 6s": 3, "P 3p": 3, "Ba 5d": 3, "the rest": 13}, "shares_of_the_highest_filled_state_percent": {"O 2p": 96, "Ba 5d": 2, "the rest": 1}, "shares_of_the_lowest_empty_state_percent": {"Bi 6p": 58, "O 2p": 17, "P 3p": 5, "Bi 6s": 5, "Ba 5d": 2, "the rest": 13}}, "ground_state": {"method": "r²SCAN", "program": "our DFT code", "energy_above_hull_meV_per_atom": 0, "magnetic_order": "none"}, "notes_on_the_results": {"notes": ["The highest energy at which Ba 5p holds most of the states is −9.65 eV, with no empty range between that and the next filled states.", "The remaining notes are on the crystal's structure and ground state.", "The ground state's band edges weren't searched for again with spin–orbit coupling, so its gap with that may be too wide.", "Without spin–orbit coupling, a wide gap in r²SCAN of an oxide of Bi is typically within about 10% of the measured edge of absorption."]}, "run_times": {"this_property": ["Our DFT code, r²SCAN single point with density of states, 2 runs (50 atoms, 3×3×3 k-mesh, 7×7×7 k-mesh for the density of states): 2.9 to 3.0 min each on 16 vCPUs (AMD EPYC).", "Of these, the runs added for the analysis of the shells (methods run: r²SCAN) used 46 vCPU-minutes.", "Of these, the runs added for the analysis of the band edges (methods run: r²SCAN) used 48 vCPU-minutes.", "A calculation may also rest on runs that weren't added for it."]}}